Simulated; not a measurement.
{"formula": "Pd6AgSb", "space_group": "P4/mmm", "property": "Mössbauer parameters", "of": {"nucleus": "121Sb"}, "method": {"name": "r²SCAN", "program": "dft", "known_error": "In our tests its isomer shifts missed 16 measured ones by 0.5 mm/s on average, and its quadrupole couplings missed 83 measured ones of various elements, three of them Sb's, by 10% in the median."}, "notes": ["The parameters are for atoms at rest. Velocities are for the γ ray of 37.13 keV. The coupling is eQVzz, for the ground level's tabulated quadrupole moment Q of −543 mb (Stone, IAEA, INDC(NDS)-0833, 2021).", "The isomer shift is against InSb, from the density at the nucleus by a straight line that is fitted to the measured shifts of 16 sites. In our tests that line put InSb itself at +0.47 mm/s, and not at zero. How well it ranks similar crystals hasn't been tested.", "Spin–orbit coupling is left out, which can move the gradients at and beside Sb. In our tests it moved some heavy elements' by next to nothing, and Bi's in Bi₂Se₃ by over half."], "caution": "Some of these results are doubtful; see the notes after them.", "structure": {"cell": {"a": 5.606, "c": 4.025}, "sites": [["Pd", "2e", 0, 0.5, 0.5], ["Pd", "4j", 0.2519, 0.2519, 0], ["Ag", "1b", 0, 0, 0.5], ["Sb", "1d", 0.5, 0.5, 0.5]], "relaxed_in": "r²SCAN", "starting_structure": "a guess, made by putting other elements into another crystal's structure, and relaxing or resizing it with learned potentials"}, "values": {"sites": {"Sb": {"isomer_shift_mm_per_s": 0.72, "quadrupole_coupling_mm_per_s": -0.26, "Vzz_1e21_V_per_m2": 0.59, "asymmetry": 0, "Vzz_axis": "along c"}}}, "ground_state": {"method": "r²SCAN", "program": "dft", "energy_above_hull_meV_per_atom": 23, "magnetic_order": "none"}, "notes_on_the_results": {"notes": ["At Sb, a coarser mesh of k-points changes the quadrupole coupling by 0.01 mm/s.", "By Löwdin's projections, Sb's valence shell holds 1.60 s and 3.08 p electrons, of which the p orbital along the axis of Vzz holds 1.01 electrons, and the two across it 1.03 each on average. These counts move charge from anions to cations, so they compare only between sites with like neighbours, and to about 0.03 electron. In our tests an imbalance of under 0.2 electron followed the gradient poorly. In a few test crystals an s electron was worth about −19 mm/s of shift, and a p electron +1."]}, "run_times": {"this_property": ["r²SCAN single point with electric field gradients (8 atoms, 3,146 k-points): 17 s on 16 vCPUs (AMD EPYC).", "r²SCAN single point with electric field gradients (8 atoms, 1,408 k-points): 27 s on 4 vCPUs (AMD EPYC).", "r²SCAN single point (8 atoms, 686 k-points): 26 s on 4 vCPUs (AMD EPYC).", "Together these used 8.1 vCPU-minutes."]}}